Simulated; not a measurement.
{"formula": "C20H19F", "space_group": "P-1", "property": "electric field gradients and quadrupole couplings", "method": {"name": "r²SCAN+rVV10", "program": "dft", "known_error": "In our tests on 74 crystals, 83 quadrupole couplings of various elements lay typically 10% from the measured ones, and within 25% four times in five, though small ones can be far off."}, "notes": ["The gradients are for atoms at rest. Vzz is the tensor's principal value of largest size. A coupling is the size of eQVzz/h, for the isotope's tabulated quadrupole moment Q (Stone, IAEA, INDC(NDS)-0833, 2021). A site's number counts its element's sites in the structure's order.", "Our tests had no ²H. Where water or a CH₃, NH₃ or NH₄ group turns, a measured coupling is an average, and can be far smaller.", "The remaining notes are on the crystal's structure and ground state.", "In a crystal of molecules, the gap in r²SCAN+rVV10 was typically 35 to 45% narrower than by G₀W₀ in our tests."], "caution": "Some of these results are doubtful; see the notes after them.", "structure": {"cell": {"a": 7.454, "b": 9.104, "c": 10.884, "alpha": 97.56, "beta": 110.26, "gamma": 93.31}, "sites": [["C", "2i", 0.0427, 0.2945, 0.4587], ["C", "2i", 0.046, 0.1912, 0.354], ["C", "2i", 0.0898, 0.934, 0.6969], ["C", "2i", 0.0933, 0.0402, 0.8157], ["C", "2i", 0.0966, 0.7279, 0.4852], ["C", "2i", 0.1233, 0.3177, 0.8761], ["C", "2i", 0.1809, 0.1939, 0.8178], ["C", "2i", 0.1991, 0.4613, 0.8849], ["C", "2i", 0.2019, 0.9815, 0.9449], ["C", "2i", 0.2323, 0.9553, 0.6426], ["C", "2i", 0.2324, 0.8519, 0.5354], ["C", "2i", 0.3251, 0.2183, 0.7648], ["C", "2i", 0.3405, 0.4862, 0.8306], ["C", "2i", 0.3825, 0.0834, 0.7028], ["C", "2i", 0.4028, 0.3655, 0.7681], ["C", "2i", 0.4167, 0.6465, 0.8413], ["C", "2i", 0.4193, 0.3333, 0.21], ["C", "2i", 0.4373, 0.9294, 0.2941], ["C", "2i", 0.4579, 0.4455, 0.3348], ["C", "2i", 0.4584, 0.6027, 0.3014], ["H", "2i", 0.0546, 0.9531, 0.1887], ["H", "2i", 0.0968, 0.6493, 0.4011], ["H", "2i", 0.1489, 0.3915, 0.4983], ["H", "2i", 0.1536, 0.2079, 0.3093], ["H", "2i", 0.1338, 0.8724, 0.9457], ["H", "2i", 0.1494, 0.5533, 0.9336], ["H", "2i", 0.2027, 0.0582, 0.0312], ["H", "2i", 0.2969, 0.7036, 0.7851], ["H", "2i", 0.2825, 0.3503, 0.1357], ["H", "2i", 0.3506, 0.9703, 0.9536], ["H", "2i", 0.3391, 0.8703, 0.4904], ["H", "2i", 0.3112, 0.6162, 0.2386], ["H", "2i", 0.3217, 0.8408, 0.2454], ["H", "2i", 0.3489, 0.4277, 0.3791], ["H", "2i", 0.4008, 0.0321, 0.3374], ["H", "2i", 0.4059, 0.2188, 0.2285], ["H", "2i", 0.4033, 0.5685, 0.5913], ["H", "2i", 0.4602, 0.6999, 0.9451], ["H", "2i", 0.4935, 0.6855, 0.3911], ["F", "2i", 0.0158, 0.7046, 0.0713]], "relaxed_in": "r²SCAN+rVV10", "starting_structure": "a measured one from the Crystallography Open Database"}, "values": {"sites": {"C1": {"Vzz_1e21_V_per_m2": 2.94, "asymmetry": 0.15}, "C2": {"Vzz_1e21_V_per_m2": 2.57, "asymmetry": 0.27}, "C3": {"Vzz_1e21_V_per_m2": 2.76, "asymmetry": 0.28}, "C4": {"Vzz_1e21_V_per_m2": -0.74, "asymmetry": 0.46}, "C5": {"Vzz_1e21_V_per_m2": 2.83, "asymmetry": 0.17}, "C6": {"Vzz_1e21_V_per_m2": 4.6, "asymmetry": 0.93}, "C7": {"Vzz_1e21_V_per_m2": 1.9, "asymmetry": 0.27}, "C8": {"Vzz_1e21_V_per_m2": 2.03, "asymmetry": 0.25}, "C9": {"Vzz_1e21_V_per_m2": 1.03, "asymmetry": 0.05}, "C10": {"Vzz_1e21_V_per_m2": 2.47, "asymmetry": 0.4}, "C11": {"Vzz_1e21_V_per_m2": 2.79, "asymmetry": 0.18}, "C12": {"Vzz_1e21_V_per_m2": 2.13, "asymmetry": 0.31}, "C13": {"Vzz_1e21_V_per_m2": 2.83, "asymmetry": 0.15}, "C14": {"Vzz_1e21_V_per_m2": 2.76, "asymmetry": 0.55}, "C15": {"Vzz_1e21_V_per_m2": 2.09, "asymmetry": 0.28}, "C16": {"Vzz_1e21_V_per_m2": 0.73, "asymmetry": 0.58}, "C17": {"Vzz_1e21_V_per_m2": -0.4, "asymmetry": 0.53}, "C18": {"Vzz_1e21_V_per_m2": 2.42, "asymmetry": 0.29}, "C19": {"Vzz_1e21_V_per_m2": -0.34, "asymmetry": 0.93}, "C20": {"Vzz_1e21_V_per_m2": 0.63, "asymmetry": 0.62}, "H1": {"Vzz_1e21_V_per_m2": 2.71, "asymmetry": 0.03, "Vzz_axis": "towards a neighbouring C", "isotope": "2H", "quadrupole_coupling_size_MHz": 0.187, "highest_NQR_line_MHz": 0.142}, "H2": {"Vzz_1e21_V_per_m2": 2.88, "asymmetry": 0.06, "Vzz_axis": "towards a neighbouring C", "isotope": "2H", "quadrupole_coupling_size_MHz": 0.199, "highest_NQR_line_MHz": 0.152}, "H3": {"Vzz_1e21_V_per_m2": 2.91, "asymmetry": 0.06, "Vzz_axis": "towards a neighbouring C", "isotope": "2H", "quadrupole_coupling_size_MHz": 0.201, "highest_NQR_line_MHz": 0.154}, "H4": {"Vzz_1e21_V_per_m2": 2.87, "asymmetry": 0.07, "Vzz_axis": "towards a neighbouring C", "isotope": "2H", "quadrupole_coupling_size_MHz": 0.199, "highest_NQR_line_MHz": 0.152}, "H5": {"Vzz_1e21_V_per_m2": 2.79, "asymmetry": 0.03, "Vzz_axis": "towards a neighbouring C", "isotope": "2H", "quadrupole_coupling_size_MHz": 0.193, "highest_NQR_line_MHz": 0.146}, "H6": {"Vzz_1e21_V_per_m2": 2.86, "asymmetry": 0.07, "Vzz_axis": "towards a neighbouring C", "isotope": "2H", "quadrupole_coupling_size_MHz": 0.197, "highest_NQR_line_MHz": 0.152}, "H7": {"Vzz_1e21_V_per_m2": 2.81, "asymmetry": 0.03, "Vzz_axis": "towards a neighbouring C", "isotope": "2H", "quadrupole_coupling_size_MHz": 0.194, "highest_NQR_line_MHz": 0.147}, "H8": {"Vzz_1e21_V_per_m2": 2.69, "asymmetry": 0.03, "Vzz_axis": "towards a neighbouring C", "isotope": "2H", "quadrupole_coupling_size_MHz": 0.186, "highest_NQR_line_MHz": 0.141}, "H9": {"Vzz_1e21_V_per_m2": 2.74, "asymmetry": 0.02, "Vzz_axis": "towards a neighbouring C", "isotope": "2H", "quadrupole_coupling_size_MHz": 0.189, "highest_NQR_line_MHz": 0.143}, "H10": {"Vzz_1e21_V_per_m2": 2.82, "asymmetry": 0.03, "Vzz_axis": "towards a neighbouring C", "isotope": "2H", "quadrupole_coupling_size_MHz": 0.195, "highest_NQR_line_MHz": 0.147}, "H11": {"Vzz_1e21_V_per_m2": 2.85, "asymmetry": 0.06, "Vzz_axis": "towards a neighbouring C", "isotope": "2H", "quadrupole_coupling_size_MHz": 0.197, "highest_NQR_line_MHz": 0.151}, "H12": {"Vzz_1e21_V_per_m2": 2.69, "asymmetry": 0.03, "Vzz_axis": "towards a neighbouring C", "isotope": "2H", "quadrupole_coupling_size_MHz": 0.186, "highest_NQR_line_MHz": 0.141}, "H13": {"Vzz_1e21_V_per_m2": 2.96, "asymmetry": 0.06, "Vzz_axis": "towards a neighbouring C", "isotope": "2H", "quadrupole_coupling_size_MHz": 0.205, "highest_NQR_line_MHz": 0.157}, "H14": {"Vzz_1e21_V_per_m2": 2.79, "asymmetry": 0.02, "Vzz_axis": "towards a neighbouring C", "isotope": "2H", "quadrupole_coupling_size_MHz": 0.193, "highest_NQR_line_MHz": 0.146}, "H15": {"Vzz_1e21_V_per_m2": 2.93, "asymmetry": 0.06, "Vzz_axis": "towards a neighbouring C", "isotope": "2H", "quadrupole_coupling_size_MHz": 0.202, "highest_NQR_line_MHz": 0.155}, "H16": {"Vzz_1e21_V_per_m2": 2.77, "asymmetry": 0.02, "Vzz_axis": "towards a neighbouring C", "isotope": "2H", "quadrupole_coupling_size_MHz": 0.192, "highest_NQR_line_MHz": 0.145}, "H17": {"Vzz_1e21_V_per_m2": 2.72, "asymmetry": 0.01, "Vzz_axis": "towards a neighbouring C", "isotope": "2H", "quadrupole_coupling_size_MHz": 0.188, "highest_NQR_line_MHz": 0.142}, "H18": {"Vzz_1e21_V_per_m2": 2.71, "asymmetry": 0.04, "Vzz_axis": "towards a neighbouring C", "isotope": "2H", "quadrupole_coupling_size_MHz": 0.187, "highest_NQR_line_MHz": 0.142}, "H19": {"Vzz_1e21_V_per_m2": 2.73, "asymmetry": 0.02, "Vzz_axis": "towards a neighbouring C", "isotope": "2H", "quadrupole_coupling_size_MHz": 0.189, "highest_NQR_line_MHz": 0.142}, "F": {"Vzz_1e21_V_per_m2": 26.9, "asymmetry": 0.16}}}, "ground_state": {"method": "r²SCAN+rVV10", "program": "dft", "energy_above_hull_meV_per_atom": 137, "magnetic_order": "none"}, "notes_on_the_results": {"notes": ["Where the asymmetry is near 1, Vzz's sign and axis say little.", "The remaining notes are on the crystal's structure and ground state.", "Its volume ends 8% smaller than in the measured structure from which it began. The calculation leaves out thermal and zero-point expansion."]}, "run_times": {"this_property": ["r²SCAN+rVV10 single point with electric field gradients (80 atoms, 60 k-points): 22 s on 16 vCPUs (AMD EPYC)."]}}